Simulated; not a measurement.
{"formula": "ScMoN2", "space_group": "R-3m", "property": "electric field gradients and quadrupole couplings", "method": {"name": "r²SCAN", "program": "dft", "known_error": "In our tests on 74 crystals, none a known magnet or with a U, 83 quadrupole couplings lay typically 10% from the measured ones, but small ones can be far off, and in four salts with nearly degenerate d orbitals Fe's Mössbauer splittings were mostly 1.6 to 3 times too large."}, "notes": ["The gradients are for atoms at rest. Vzz is the tensor's principal value of largest size. A coupling is the size of eQVzz/h, for the isotope's tabulated quadrupole moment Q (Stone, IAEA, INDC(NDS)-0833, 2021).", "The gradients are those of the magnetic state, whose order, uneven filling of the orbitals or slight distortion can give a site a gradient or an asymmetry that the structure's symmetry forbids. Where it makes a site's atoms differ, the largest is given. An NQR line leaves out the hyperfine field of that order, which would split it."], "caution": "Some of these results are doubtful; see the notes after them.", "values": {"sites": {"Sc": {"Vzz_1e21_V_per_m2": 0.53, "asymmetry": 0.26, "Vzz_axis": "along c", "isotope": "45Sc", "quadrupole_coupling_size_MHz": 2.8, "highest_NQR_line_MHz": 0.595}, "Mo": {"Vzz_1e21_V_per_m2": -3.69, "asymmetry": 0.25, "isotope": "95Mo", "quadrupole_coupling_size_MHz": 1.96, "highest_NQR_line_MHz": 0.582}, "N": {"Vzz_1e21_V_per_m2": -0.24, "asymmetry": 0.18, "isotope": "14N", "quadrupole_coupling_size_MHz": 0.117, "highest_NQR_line_MHz": 0.093}}}, "structure": {"cell": {"a": 3.079, "c": 15.408}, "sites": [["Sc", "3a", 0, 0, 0], ["Mo", "3b", 0, 0, 0.5], ["N", "6c", 0, 0, 0.2502]], "relaxed_in": "r²SCAN", "starting_structure": "a calculated one from the Alexandria database"}, "ground_state": {"method": "r²SCAN", "program": "dft", "energy_above_hull_meV_per_atom": 64, "magnetic_order": "antiferromagnetic"}, "notes_on_the_results": {"notes": ["At Mo and N, a coarser mesh of k-points may change the gradient by up to a quarter, or by 0.04 × 10²¹ V/m² where it is small.", "The remaining notes are on the crystal's structure and ground state.", "Only some starts reach its moments, and DFT often gives such a metal moments that the real one lacks, so this one's may not be real."]}, "run_times": {"this_property": ["r²SCAN single point with electric field gradients, 2 runs (8 atoms, spin-polarised): 46 s (2,304 k-points) and 91 s (5,120 k-points) on 16 vCPUs (AMD EPYC)."]}}